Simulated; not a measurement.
{"formula": "Cs2NpO2Cl4", "space_group": "C2/m", "property": "refractive index and optical absorption", "method": {"name": "r²SCAN+rVV10 by independent particles, moved to HSE06's gap, without excitons, local fields, phonons or spin–orbit coupling", "program": "dft", "known_error": "We have no test on magnets, and in our tests on 54 other crystals with direct gaps over 1.2 eV, it missed the refractive index measured below the gap by 3% on average."}, "notes": ["Spin–orbit coupling, which is left out, splits a partly filled f shell, and may change the gap and this spectrum markedly.", "The onsets share the error of HSE06's gap. We have no test on such magnets, and in our tests on four magnetic dioxides of actinides HSE06 missed the measured gap by 0.3 eV on average.", "Coordinates of k are in the reciprocal axes of the conventional cell.", "The remaining notes are on the crystal's structure and ground state.", "A partly filled 5f shell has several states in r²SCAN, and a calculation can end in one that is up to 0.1 eV per atom above the lowest, with another gap and another ranking of the magnetic orders.", "The ground state's moments on neptunium are the spins alone, without the orbital moments that spin–orbit coupling brings. The real moments on neptunium, and their order, may be quite different, or they may vanish.", "r²SCAN puts the filled 5f levels of neptunium too high and the empty ones too low, so the real gap may be much wider than r²SCAN's, as it was by 1.5 to 2 eV in our tests of three dioxides.", "With spin–orbit coupling a gap in r²SCAN+rVV10 is usually too narrow, so it needn't be nearer the real one than the gap without.", "r²SCAN+rVV10 can choose the wrong magnetic order, or give one to a crystal that really has none."], "caution": "Some of these results are doubtful; see the notes after them.", "structure": {"cell": {"a": 11.788, "b": 7.533, "c": 5.805, "beta": 101.37}, "sites": [["Cs", "4i", 0.3333, 0, 0.6759], ["Np", "2a", 0, 0, 0], ["O", "4i", 0.1198, 0, 0.236], ["Cl", "8j", 0.1003, 0.2533, 0.7947]], "relaxed_in": "r²SCAN+rVV10", "starting_structure": "a calculated one from the Alexandria database"}, "values": {"refractive_index_at_long_wavelengths": 1.72, "electronic_permittivity": 2.94, "refractive_index_at_589_nm": 1.74, "refractive_index_at_589_nm_by_polarisation": {"at 44° from c": 1.72, "at 33° from a": 1.75, "along b": 1.76}, "birefringence_at_long_wavelengths": 0.023, "birefringence_at_589_nm": 0.039, "abbe_number": 36, "onset_of_direct_absorption_at_1_per_μm_eV": 4.55, "onset_above_band_gap_eV": 1.12, "onset_of_direct_absorption_at_10_per_μm_eV": 4.64, "direct_absorption_at_589_nm_per_μm": 0, "efficiency_of_an_ideal_solar_cell_0.5_μm_thick_by_direct_absorption_percent": 0.0}, "ground_state": {"method": "r²SCAN+rVV10", "program": "dft", "energy_above_hull_meV_per_atom": 0, "magnetic_order": "ferromagnetic", "kind_of_order_is_decided_in_this_method": false}, "notes_on_the_results": {"notes": ["Every transition is moved up by 2.16 eV, which makes the least direct gap 3.48 eV, as in HSE06. The band gap in HSE06 is 3.43 eV, and without phonons nothing is absorbed between the two.", "The transition across r²SCAN+rVV10's least direct gap, at the zone-boundary point k = (0.5, 0.5, 0), is forbidden or nearly so: its Kane energy 2|p|²/m is under 0.01 eV. No transition at that point up to 3.0 eV higher has a mean Kane energy of 1 eV.", "Direct absorption that is under 1 per μm, but can still matter in a thick piece, begins at the least direct gap of 3.48 eV.", "Some polarisation reaches 1 per μm at 4.52 eV, and at 4.84 eV all of them do, a spread of 0.32 eV. The first polarisation lies along b and the last at 51° from c, 90° apart.", "Up to 10 eV, the mean ε₂, smoothed by 0.1 eV, has 6 peaks, of which the lowest in energy and the most prominent are 1.6 at 5.2 eV, 1.6 at 6.1 eV, 2.7 at 9.3 eV and 2.2 at 9.7 eV.", "The shift exceeds the gap that it corrects, so the strength of the absorption near the edge is uncertain. Where that absorption is strong, the index is uncertain too, even at long wavelengths. In a magnet one shift for all transitions is crude, and those within an ion's own shell, which colour many such crystals, are missing. With Np, spin–orbit coupling could lower the edge by anything from almost nothing to about 1.2 eV, and no value from this spectrum is corrected for that. If p, d or f levels of Np form a band edge, spin–orbit coupling mixes them, which can brighten a weak or forbidden transition, though not one that parity forbids, and can shrink the spread between polarisations. r²SCAN+rVV10 misplaces the f levels of Np, so the transitions from or to them are unreliable.", "The remaining notes are on the crystal's structure and ground state.", "The magnetic order is undecided, since the lowest states are too close to rank with confidence.", "The gap depends on the order: in r²SCAN+rVV10 and on the same k-points, another state, with opposed spins and no net moment, has a gap that is 0.07 eV wider."]}, "run_times": {"this_property": ["HSE06 single point with band energies, 2 runs (9 atoms, 36 k-points, bands at 7 k-points, spin-polarised): 2.5 to 3.1 min each on 16 vCPUs (AMD EPYC).", "PBEsol+U single point, 2 runs (9 atoms, 12 k-points, spin-polarised): 9 to 11 s each on 4 vCPUs (Intel Xeon).", "PBEsol+U search for the lowest filling of the orbitals (9 atoms, 12 k-points, spin-polarised, light settings): 19 s on 4 vCPUs (Intel Xeon).", "r²SCAN+rVV10 single point with independent-particle optics, 2 runs (9 atoms, 240 k-points, spin-polarised): 39 s (1 k-point for the optics, 27 empty bands) and 4.8 min (58 empty bands, k·p interpolation between the k-points) on 16 vCPUs (AMD EPYC).", "Together these used 3.0 vCPU-hours."]}}